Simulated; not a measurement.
{"formula": "GdScS3", "space_group": "Pnma", "property": "the gap and the moments in a hybrid functional", "method": {"name": "a hybrid functional, starting from the crystal as relaxed in r²SCAN", "program": "dft", "settings": {"hybrid": "r2SCAN0"}, "run_in": "r²SCAN0", "as_run": ["The DFT code calculated the crystal as relaxed in r²SCAN, with no atom moved and in its magnetic order, in r²SCAN0, which has 25% exact exchange at every range, with the rest of exchange and correlation from r²SCAN."], "in_general": "Bands and any moments are made self-consistent in the hybrid from the ground state's magnetic order, with atoms held and without spin–orbit coupling. The less a crystal screens, the more exact exchange it needs. In our tests against 125 nonmagnetic solids' measured gaps, HSE06 was mostly nearer where PBE0 gave under 5 eV, which averaged 0.5 too wide. PBE0 was nearer above. Beyond 6.5 eV both fell short. The DFT code gives the levels and the moments, and our own scripts find the band edges among them."}, "notes": ["The DFT code calculated the crystal as relaxed in r²SCAN, with no atom moved and in its magnetic order, in r²SCAN0, which has 25% exact exchange at every range, with the rest of exchange and correlation from r²SCAN."], "structure": {"cell": {"a": 7.055, "b": 9.525, "c": 6.418}, "sites": [["Gd", "4c", 0.0993, 0.25, 0.4611], ["Sc", "4a", 0, 0, 0], ["S", "4c", 0.4549, 0.25, 0.6396], ["S", "8d", 0.1855, 0.5681, 0.6769]], "relaxed_in": "r²SCAN", "starting_structure": "a measured one from the Crystallography Open Database"}, "values": {"band_gap_by_r²SCAN0_in_eV": 3.74}, "notes_on_the_results": {"notes": ["Band gap (r²SCAN0): 3.74 eV, indirect, from Γ to the zone-boundary point k = (0.5, 0, 0.5). The least direct gap is 3.86 eV, at Γ. r²SCAN's own gap is 2.09 eV, and direct. Here k is in the reciprocal axes of the conventional cell.", "Moments in r²SCAN0: Gd 7.01 (6.97 before) μB, with a net moment of 0.00 μB per formula unit."]}, "run_times": {"this_calculation": ["r²SCAN0 single point with band energies (20 atoms, 24 k-points, bands at 5 k-points, spin-polarised): 1.8 min on 16 vCPUs (AMD EPYC)."]}}